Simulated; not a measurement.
{"formula": "Rb2SnF6", "space_group": "P-3m1", "property": "refractive index and optical absorption", "method": {"name": "r²SCAN by independent particles, moved to HSE06's gap, without excitons, local fields, phonons or spin–orbit coupling", "program": "dft", "known_error": "In our tests on 54 crystals with direct gaps over 1.2 eV, it missed the refractive index measured below the gap by 3% on average, while Abbe numbers were about a quarter too high, and absorption near the edge was often only half the measured."}, "notes": ["The onsets rest on HSE06's gap, which is too narrow in such halides, and leave out excitons, which lower a real edge and so take back part of that error. In our tests on five, that gap lay from 1.5 eV under the measured edge of absorption to 0.3 above it.", "The remaining notes are on the crystal's structure and ground state.", "The gap of a halide in r²SCAN is typically 25 to 35% too narrow, by our tests."], "caution": "The crystal's structure or ground state is in some doubt; see the notes after the results.", "structure": {"cell": {"a": 6.044, "c": 4.785}, "sites": [["Rb", "2d", "1/3", "2/3", 0.3001], ["Sn", "1a", 0, 0, 0], ["F", "6i", 0.1578, 0.8422, 0.7732]], "relaxed_in": "r²SCAN", "starting_structure": "a calculated one from the Materials Project"}, "values": {"refractive_index_at_long_wavelengths": 1.45, "electronic_permittivity": 2.1, "refractive_index_at_589_nm": 1.46, "refractive_index_at_589_nm_by_polarisation": {"across c": 1.46, "along c": 1.45}, "birefringence_at_long_wavelengths": 0.013, "birefringence_at_589_nm": 0.013, "abbe_number": 97, "onset_of_direct_absorption_at_1_per_μm_eV": 8.12, "onset_above_band_gap_eV": 0.19, "onset_of_direct_absorption_at_10_per_μm_eV": 8.54, "direct_absorption_at_589_nm_per_μm": 0, "efficiency_of_an_ideal_solar_cell_0.5_μm_thick_by_direct_absorption_percent": 0.0}, "ground_state": {"method": "r²SCAN", "program": "dft", "energy_above_hull_meV_per_atom": 0, "magnetic_order": "none"}, "notes_on_the_results": {"notes": ["Every transition is moved up by 1.42 eV, which makes the least direct gap 7.94 eV, as in HSE06. That is also its band gap, to within 0.02 eV.", "The transition across r²SCAN's least direct gap, at Γ, is forbidden or nearly so: its Kane energy 2|p|²/m is under 0.01 eV. The first transition at that point whose mean Kane energy is 1 eV or more lies 0.15 eV higher.", "Some polarisation reaches 1 per μm at 8.09 eV, and at 8.33 eV all of them do, a spread of 0.24 eV. By axis, it is first reached at 8.33 eV across c and 8.09 eV along c.", "Up to 15 eV, the mean ε₂, smoothed by 0.1 eV, has peaks of 1.2 at 9.5 eV, 1.6 at 11.5 eV and 1.9 at 13.0 eV.", "The remaining notes are on the crystal's structure and ground state.", "Learned potentials relaxed some other structures of this formula and put them higher, and DFT didn't calculate them, so one may still be lower."]}, "run_times": {"this_property": ["HSE06 single point with band energies (9 atoms, 36 k-points, bands at 4 k-points): 12 s on 16 vCPUs (Intel Xeon).", "r²SCAN single point with independent-particle optics (9 atoms, 150 k-points, 73 bands, k·p interpolation between the k-points): 30 s on 4 vCPUs (Intel Xeon).", "r²SCAN single point with independent-particle optics (9 atoms, 150 k-points, 1 k-point for the optics, 23 empty bands): 9 s on 4 vCPUs (Intel Xeon).", "Together these used 5.8 vCPU-minutes."]}}